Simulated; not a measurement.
{"formula": "Fe2GeO4", "space_group": "Fd-3m", "property": "relaxed structure and ground state", "method": {"name": "vdW-DF2", "program": "VASP 6.6.1", "in_general": "The crystal is relaxed with density functional theory in VASP, a plane-wave PAW code, using vdW-DF2, a nonlocal van der Waals functional, with spin. DFT starts from a learned potential's guess (PET-MAD or PET-OMat) where that lies near the starting structure, and from the starting structure too where the guess goes far. A few collinear magnetic orders are tried wherever a moment survives, and the relaxation keeps the starting symmetry unless such an order lowers it. All this is at 0 K, for perfectly ordered crystals, without zero-point energy, spin–orbit coupling or a Hubbard U. VASP gives the energies, forces and stresses, and our own optimiser moves the atoms and the cell, with the stress corrected for the finite cutoff.", "caveats": ["This functional's exchange is a GGA's, which makes a magnetic insulator's gap far too narrow, or closes it. In our test rev-vdW-DF2 gave NiCl₂ 1.0 eV, where HSE06 gave 4.2.", "The ground state's runs didn't search the filling of the open d or f shell, so a state of lower energy, perhaps with a gap, may have been missed."]}, "notes": ["This functional's exchange is a GGA's, which makes a magnetic insulator's gap far too narrow, or closes it. In our test rev-vdW-DF2 gave NiCl₂ 1.0 eV, where HSE06 gave 4.2."], "caution": "Some of these results are doubtful; see the notes after them.", "values": {"volume_Å3_per_atom": 11.46, "density_g_per_cm3": 5.14, "formation_energy_eV_per_atom": -1.456, "band_gap_eV": 0.0, "magnetic_order": "ferromagnetic", "net_spin_moment_μB_per_formula_unit": 8.01, "largest_atomic_spin_moment_μB": 3.42}, "structure": {"origin_choice": 2, "cell": {"a": 8.626}, "sites": [["Fe", "16c", 0, 0, 0], ["Ge", "8b", 0.375, 0.375, 0.375], ["O", "32e", 0.2512, 0.2512, 0.2512]], "relaxed_in": "vdW-DF2", "starting_structure": "a measured one from the Crystallography Open Database", "before_relaxation": {"space_group": "Fd-3m", "origin_choice": 2, "cell": {"a": 8.413}, "sites": [["Fe", "16c", 0, 0, 0], ["Ge", "8b", 0.375, 0.375, 0.375], ["O", "32e", 0.2534, 0.2534, 0.2534]]}}, "measured": ["Measured at an unlisted temperature: a = 8.413 Å (Welch et al., Mineralogical Magazine, 2001; COD 9009520). The relaxed volume is 7.8% larger. In the measured cell, the relaxed fractional coordinates put every atom within 0.04 Å of its measured place."], "notes_on_the_results": {"notes": ["Relaxed Fe₂GeO₄: space group Fd-3m, 14 atoms in the primitive cell, 11.46 Å³ per atom, 5.14 g/cm³", "Neighbours: Fe has 6 O at 2.17 Å [FeO₆ octahedron]. Ge has 4 O at 1.85 Å [GeO₄ tetrahedron]. O has 1 Ge at 1.85 Å and 3 Fe at 2.17 Å. The shortest Fe–Fe distance is 3.05 Å, Fe–Ge 3.58 Å and Ge–Ge 3.74 Å.", "Formation energy: −1.456 eV per atom, from ferromagnetic bcc Fe (space group Im-3m), Ge (space group Fd-3m) and O₂ molecules.", "Magnetism: undecided, since the lowest states are too close to rank with confidence. One has opposed spins and no net moment, and the results here are for another, which is ferromagnetic, with a net moment of 8.01 μB per formula unit (μ₀M = 1.164 T). The moments within atomic spheres, whose radii are about 0.4 of each atom's shortest bond and so grow with it, are Fe 3.42, O 0.15 μB.", "This is the lowest state found from 14 collinear starts. On the structure relaxed from parallel spins, rougher runs with fewer k-points give the states these energies in meV per Fe, by the share of Fe–Fe pairs that are opposed: parallel, 0; 1/4 at 3.05 Å and half at 5.28 Å, +26; 1/3 at 3.05 Å and 2/3 at 5.28 Å, +35; 2/3 at 3.05 Å and 1/3 at 5.28 Å, +62. With each relaxed and with the full k-points, the best other state lies 5.6 meV per Fe higher. The gap depends on the order: in vdW-DF2 and on the same k-points, the other state, with opposed spins and no net moment, has a gap of 0.23 eV. The list leaves out further states, from +85 up.", "The Fe ions lie on a symmetry axis with their d level partly filled. Uniform strains that split it led to no clearly lower state, but no run started from a Jahn–Teller distortion that alternates from ion to ion. So vdW-DF2 could have missed a gap that needs such a distortion, or an order of the orbitals or charges.", "Band gap (vdW-DF2): none, so it is a metal. The density of states at the Fermi level, averaged over about 0.1 eV, is 0.61 per eV per atom. Its spin polarisation is 98%, in favour of the minority spin. It isn't a half-metal: the majority spin has a gap of 0.58 eV, but the Fermi level lies 0.27 eV above it."]}, "run_times": {"this_calculation": ["VASP, vdW-DF2 single point, 17 runs (14 atoms): from 40 s (5×5×5 k-mesh, light settings) to 4.2 min (4×4×4 k-mesh, spin-polarised, light settings) on 16 vCPUs, summing to 40 min.", "VASP, vdW-DF2 single point, 4 runs (28 atoms, spin-polarised): from 3.2 min (64 k-points, light settings) to 9.0 min (256 k-points) on 32 vCPUs, summing to 23 min.", "The learned potential PET-OMat, finite-difference Hessian to precondition DFT's relaxation, 3 runs: from 7 s (14 atoms) to 9 s (28 atoms) on 4 vCPUs (Intel Xeon), summing to 24 s.", "VASP, vdW-DF2 relaxation, 2 runs (14 atoms, 5×5×5 k-mesh): 6.5 min (8 steps) and 6.6 min (spin-polarised, 4 steps) on 16 vCPUs.", "VASP, vdW-DF2 relaxation (28 atoms, 64 k-points, spin-polarised, 12 steps): 38 min on 32 vCPUs (AMD EPYC).", "VASP, vdW-DF2 single point with band energies (14 atoms, 8×8×8 k-mesh, bands at 49 k-points, spin-polarised): 11 min on 16 vCPUs (AMD EPYC).", "Together these used 49 vCPU-hours."]}}